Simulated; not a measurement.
{"series": "Core levels after adsorption of HfF4 on hydroxylated amorphous oxides", "what_changes": "the oxide", "about": "These values are gathered from the members' own records, and the series may have further members that aren't given here. A pair of members is compared in the methods that have both. The methods disagree on it if two put it in opposite orders, each by more than any stated margin, and it's otherwise too close to tell if one is within that margin. Signs are counted likewise. A percentage is null where the mean size is within the margin. Agreement between methods doesn't show that they're right.", "quantities": [{"quantity": "Hf 4f7/2 binding energy from the clean face's vacuum level, in eV", "methods_and_checks": ["Plane-wave PAW DFT in VASP 6.6.1, as the difference of total energies with and without a core hole, corrected on a surface for the hole's periodic images. Each functional takes the same structure, which r²SCAN+rVV10 in our DFT code relaxed, mostly from a learned potential's proposal. Each element's binding energies are tied to one measured line, so the functionals' agreement on their size shows little, and it's their changes between members that test them. The runs have a frozen core, and on our test molecules r²SCAN's 2p shifts of Al, Si, P and S were on average 6 to 7% larger than all-electron PySCF's, by up to 0.6 eV, and some metals' were off by as large a share or more. A small shift whose initial- and final-state parts nearly cancel can be off by a larger one. A member with unlike atoms of an element gives the sort that its note names. Unless the quantity names an element, that atom can be of another element from one member to the next, as the one that binds comes first. Outside metals each face has its own zero, its vacuum level, so a change of binding energy between faces includes that of their potentials, and spectra wouldn't show it as it stands. Members can differ in their site and coverage, and their own records have the known errors."], "members": [{"member": "amorphous Al₂O₃ with 7.2 OH per nm²", "note": "4f7/2 of Hf in HfF4, bonded to 4 F, and to 3 O of the surface; its sort is unchecked against measurements", "r²SCAN": 22.09, "HSE06": 22.13, "PBEsol": 21.65}, {"member": "amorphous SiO₂ with 4.1 OH per nm²", "note": "4f7/2 of Hf in HfF4, bonded to 4 F, and to 2 O of the surface; its sort is unchecked against measurements", "r²SCAN": 23.27, "HSE06": 23.32, "PBEsol": 22.84}, {"member": "amorphous HfO₂ with 6.7 OH per nm²", "note": "4f7/2 of Hf in HfF4, bonded to 4 F, and to 3 O of the surface; its sort is unchecked against measurements", "r²SCAN": 21.96, "HSE06": 22.01, "PBEsol": 21.53}], "agreement": {"margin": 0.1, "all methods": {"on_each_member's_sign": {"agree": 3, "disagree": 0}, "on_each_pair's_order": {"agree": 3, "disagree": 0}}, "HSE06 against r²SCAN": {"on_each_member's_sign": {"agree": 3, "disagree": 0}, "on_each_pair's_order": {"agree": 3, "disagree": 0}, "mean_difference": 0.0467, "mean_absolute_difference_as_percent_of_the_mean_size": 0.2, "mean_absolute_difference_in_changes_between_members_as_percent_of_their_mean_size": 0.8}, "PBEsol against r²SCAN": {"on_each_member's_sign": {"agree": 3, "disagree": 0}, "on_each_pair's_order": {"agree": 3, "disagree": 0}, "mean_difference": -0.433, "mean_absolute_difference_as_percent_of_the_mean_size": 1.9, "mean_absolute_difference_in_changes_between_members_as_percent_of_their_mean_size": 0.8}}}, {"quantity": "shift from free HfF4's Hf bonded to 4 F, in eV", "methods_and_checks": ["Plane-wave PAW DFT in VASP 6.6.1, as the difference of total energies with and without a core hole, corrected on a surface for the hole's periodic images. Each functional takes the same structure, which r²SCAN+rVV10 in our DFT code relaxed, mostly from a learned potential's proposal. Each element's binding energies are tied to one measured line, so the functionals' agreement on their size shows little, and it's their changes between members that test them. The runs have a frozen core, and on our test molecules r²SCAN's 2p shifts of Al, Si, P and S were on average 6 to 7% larger than all-electron PySCF's, by up to 0.6 eV, and some metals' were off by as large a share or more. A small shift whose initial- and final-state parts nearly cancel can be off by a larger one. A member with unlike atoms of an element gives the sort that its note names. Unless the quantity names an element, that atom can be of another element from one member to the next, as the one that binds comes first. Outside metals each face has its own zero, its vacuum level, so a change of binding energy between faces includes that of their potentials, and spectra wouldn't show it as it stands. Members can differ in their site and coverage, and their own records have the known errors."], "members": [{"member": "amorphous Al₂O₃ with 7.2 OH per nm²", "note": "4f7/2 of Hf in HfF4, bonded to 4 F, and to 3 O of the surface; counted from free HfF4's Hf bonded to 4 F; its sort is unchecked against measurements", "r²SCAN": -3.12, "HSE06": -3.15, "PBEsol": -3.21}, {"member": "amorphous SiO₂ with 4.1 OH per nm²", "note": "4f7/2 of Hf in HfF4, bonded to 4 F, and to 2 O of the surface; counted from free HfF4's Hf bonded to 4 F; its sort is unchecked against measurements", "r²SCAN": -1.94, "HSE06": -1.96, "PBEsol": -2.02}, {"member": "amorphous HfO₂ with 6.7 OH per nm²", "note": "4f7/2 of Hf in HfF4, bonded to 4 F, and to 3 O of the surface; counted from free HfF4's Hf bonded to 4 F; its sort is unchecked against measurements", "r²SCAN": -3.25, "HSE06": -3.27, "PBEsol": -3.33}], "agreement": {"margin": 0.1, "all methods": {"on_each_member's_sign": {"agree": 3, "disagree": 0}, "on_each_pair's_order": {"agree": 3, "disagree": 0}}, "HSE06 against r²SCAN": {"on_each_member's_sign": {"agree": 3, "disagree": 0}, "on_each_pair's_order": {"agree": 3, "disagree": 0}, "mean_difference": -0.0233, "mean_absolute_difference_as_percent_of_the_mean_size": 0.8, "mean_absolute_difference_in_changes_between_members_as_percent_of_their_mean_size": 0.8}, "PBEsol against r²SCAN": {"on_each_member's_sign": {"agree": 3, "disagree": 0}, "on_each_pair's_order": {"agree": 3, "disagree": 0}, "mean_difference": -0.0833, "mean_absolute_difference_as_percent_of_the_mean_size": 3.0, "mean_absolute_difference_in_changes_between_members_as_percent_of_their_mean_size": 0.8}}}, {"quantity": "F 1s binding energy from the clean face's vacuum level, in eV", "methods_and_checks": ["Plane-wave PAW DFT in VASP 6.6.1, as the difference of total energies with and without a core hole, corrected on a surface for the hole's periodic images. Each functional takes the same structure, which r²SCAN+rVV10 in our DFT code relaxed, mostly from a learned potential's proposal. Each element's binding energies are tied to one measured line, so the functionals' agreement on their size shows little, and it's their changes between members that test them. The runs have a frozen core, and on our test molecules r²SCAN's 2p shifts of Al, Si, P and S were on average 6 to 7% larger than all-electron PySCF's, by up to 0.6 eV, and some metals' were off by as large a share or more. A small shift whose initial- and final-state parts nearly cancel can be off by a larger one. A member with unlike atoms of an element gives the sort that its note names. Unless the quantity names an element, that atom can be of another element from one member to the next, as the one that binds comes first. Outside metals each face has its own zero, its vacuum level, so a change of binding energy between faces includes that of their potentials, and spectra wouldn't show it as it stands. Members can differ in their site and coverage, and their own records have the known errors."], "members": [{"member": "amorphous Al₂O₃ with 7.2 OH per nm²", "note": "1s of F in HfF4, bonded to Hf, and to Al of the surface; its sort is unchecked against measurements", "r²SCAN": 690.26, "HSE06": 690.19, "PBEsol": 690.19}, {"member": "amorphous SiO₂ with 4.1 OH per nm²", "note": "1s of F in HfF4, bonded to Hf; its sort is unchecked against measurements", "r²SCAN": 690.57, "HSE06": 690.54, "PBEsol": 690.56}, {"member": "amorphous HfO₂ with 6.7 OH per nm²", "note": "1s of F in HfF4, bonded to Hf, and to Hf of the surface; its sort is unchecked against measurements", "r²SCAN": 689.36, "HSE06": 689.3, "PBEsol": 689.31}], "agreement": {"margin": 0.1, "all methods": {"on_each_member's_sign": {"agree": 3, "disagree": 0}, "on_each_pair's_order": {"agree": 3, "disagree": 0}}, "HSE06 against r²SCAN": {"on_each_member's_sign": {"agree": 3, "disagree": 0}, "on_each_pair's_order": {"agree": 3, "disagree": 0}, "mean_difference": -0.0533, "mean_absolute_difference_as_percent_of_the_mean_size": 0.0, "mean_absolute_difference_in_changes_between_members_as_percent_of_their_mean_size": 3.3}, "PBEsol against r²SCAN": {"on_each_member's_sign": {"agree": 3, "disagree": 0}, "on_each_pair's_order": {"agree": 3, "disagree": 0}, "mean_difference": -0.0433, "mean_absolute_difference_as_percent_of_the_mean_size": 0.0, "mean_absolute_difference_in_changes_between_members_as_percent_of_their_mean_size": 5.0}}}, {"quantity": "shift from free HfF4's F bonded to Hf, in eV", "methods_and_checks": ["Plane-wave PAW DFT in VASP 6.6.1, as the difference of total energies with and without a core hole, corrected on a surface for the hole's periodic images. Each functional takes the same structure, which r²SCAN+rVV10 in our DFT code relaxed, mostly from a learned potential's proposal. Each element's binding energies are tied to one measured line, so the functionals' agreement on their size shows little, and it's their changes between members that test them. The runs have a frozen core, and on our test molecules r²SCAN's 2p shifts of Al, Si, P and S were on average 6 to 7% larger than all-electron PySCF's, by up to 0.6 eV, and some metals' were off by as large a share or more. A small shift whose initial- and final-state parts nearly cancel can be off by a larger one. A member with unlike atoms of an element gives the sort that its note names. Unless the quantity names an element, that atom can be of another element from one member to the next, as the one that binds comes first. Outside metals each face has its own zero, its vacuum level, so a change of binding energy between faces includes that of their potentials, and spectra wouldn't show it as it stands. Members can differ in their site and coverage, and their own records have the known errors."], "members": [{"member": "amorphous Al₂O₃ with 7.2 OH per nm²", "note": "1s of F in HfF4, bonded to Hf, and to Al of the surface; counted from free HfF4's F bonded to Hf; its sort is unchecked against measurements", "r²SCAN": -2.34, "HSE06": -2.41, "PBEsol": -2.42}, {"member": "amorphous SiO₂ with 4.1 OH per nm²", "note": "1s of F in HfF4, bonded to Hf; counted from free HfF4's F bonded to Hf; its sort is unchecked against measurements", "r²SCAN": -2.02, "HSE06": -2.06, "PBEsol": -2.06}, {"member": "amorphous HfO₂ with 6.7 OH per nm²", "note": "1s of F in HfF4, bonded to Hf, and to Hf of the surface; counted from free HfF4's F bonded to Hf; its sort is unchecked against measurements", "r²SCAN": -3.24, "HSE06": -3.3, "PBEsol": -3.31}], "agreement": {"margin": 0.1, "all methods": {"on_each_member's_sign": {"agree": 3, "disagree": 0}, "on_each_pair's_order": {"agree": 3, "disagree": 0}}, "HSE06 against r²SCAN": {"on_each_member's_sign": {"agree": 3, "disagree": 0}, "on_each_pair's_order": {"agree": 3, "disagree": 0}, "mean_difference": -0.0567, "mean_absolute_difference_as_percent_of_the_mean_size": 2.2, "mean_absolute_difference_in_changes_between_members_as_percent_of_their_mean_size": 2.5}, "PBEsol against r²SCAN": {"on_each_member's_sign": {"agree": 3, "disagree": 0}, "on_each_pair's_order": {"agree": 3, "disagree": 0}, "mean_difference": -0.0633, "mean_absolute_difference_as_percent_of_the_mean_size": 2.5, "mean_absolute_difference_in_changes_between_members_as_percent_of_their_mean_size": 3.3}}}, {"quantity": "shift from the substrate's own line, of a surface atom that the species has changed, in eV", "methods_and_checks": ["Plane-wave PAW DFT in VASP 6.6.1, as the difference of total energies with and without a core hole, corrected on a surface for the hole's periodic images. Each functional takes the same structure, which r²SCAN+rVV10 in our DFT code relaxed, mostly from a learned potential's proposal. Each element's binding energies are tied to one measured line, so the functionals' agreement on their size shows little, and it's their changes between members that test them. The runs have a frozen core, and on our test molecules r²SCAN's 2p shifts of Al, Si, P and S were on average 6 to 7% larger than all-electron PySCF's, by up to 0.6 eV, and some metals' were off by as large a share or more. A small shift whose initial- and final-state parts nearly cancel can be off by a larger one. A member with unlike atoms of an element gives the sort that its note names. Unless the quantity names an element, that atom can be of another element from one member to the next, as the one that binds comes first. Outside metals each face has its own zero, its vacuum level, so a change of binding energy between faces includes that of their potentials, and spectra wouldn't show it as it stands. Members can differ in their site and coverage, and their own records have the known errors."], "members": [{"member": "amorphous Al₂O₃ with 7.2 OH per nm²", "note": "1s of surface O bonded to 3 Al, and to Hf of the species; its sort is unchecked against measurements", "r²SCAN": -0.01, "HSE06": 0.03, "PBEsol": 0.03}, {"member": "amorphous SiO₂ with 4.1 OH per nm²", "note": "1s of surface O bonded to H and Si, and to Hf of the species; the mean of 1 at 0.51 and 1 at 1.52 in r²SCAN; its sort is unchecked against measurements", "r²SCAN": 1.01, "HSE06": 1.06, "PBEsol": 0.96}, {"member": "amorphous HfO₂ with 6.7 OH per nm²", "note": "1s of surface O bonded to 3 Hf, and to Hf of the species; its sort is unchecked against measurements", "r²SCAN": 0.62, "HSE06": 0.65, "PBEsol": 0.56}], "agreement": {"margin": 0.1, "all methods": {"on_each_member's_sign": {"agree": 2, "disagree": 0, "too_close_to_tell": 1}, "on_each_pair's_order": {"agree": 3, "disagree": 0}}, "HSE06 against r²SCAN": {"on_each_member's_sign": {"agree": 2, "disagree": 0, "too_close_to_tell": 1}, "on_each_pair's_order": {"agree": 3, "disagree": 0}, "mean_difference": 0.04, "mean_absolute_difference_as_percent_of_the_mean_size": 7.3, "mean_absolute_difference_in_changes_between_members_as_percent_of_their_mean_size": 2.0}, "PBEsol against r²SCAN": {"on_each_member's_sign": {"agree": 2, "disagree": 0, "too_close_to_tell": 1}, "on_each_pair's_order": {"agree": 3, "disagree": 0}, "mean_difference": -0.0233, "mean_absolute_difference_as_percent_of_the_mean_size": 9.1, "mean_absolute_difference_in_changes_between_members_as_percent_of_their_mean_size": 9.8}}}]}